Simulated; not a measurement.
{"formula": "NdGaO3", "space_group": "Pnma", "property": "sound speeds, the Debye temperature, and rough estimates of the thermal conductivity", "method": {"name": "Christoffel's equation for sound, starting from the crystal as relaxed in r²SCAN", "program": "VASP 6.6.1", "run_in": "r²SCAN", "by_quantity": ["Debye temperature, longitudinal speed of sound, transverse speed of sound: r²SCAN, from the elastic constants"], "in_general": "The elastic constants, from strained cells in the ground state's own method, give the speeds and the Debye temperature. Cahill's model gives the conductivity of a glass, and Slack's formula a rough one for the crystal, with no scattering calculated and the anharmonicity guessed from Poisson's ratio. In our test on 51 measured crystals, with r²SCAN's elastic constants, Slack's was typically off by a factor of 2.6, either way. The ground state's own program gives the stresses. Our own scripts fit the elastic constants to them, and apply the published formulas.", "caveats": ["Our PAW files hold the 4f electrons of Nd in the core, as those of a trivalent ion, so its 4f moments and levels are left out unless a method treats that shell by name."]}, "values": {"longitudinal_sound_speed_of_a_polycrystal_in_km/s": 6.38, "shear_sound_speed_of_a_polycrystal_in_km/s": 3.45, "Debye_mean_of_the_sound_speeds_in_km/s": 3.84, "highest_sound_speed_in_any_direction_in_km/s": 6.68, "lowest_sound_speed_in_any_direction_in_km/s": 3.14, "acoustic_impedance_of_a_polycrystal_in_MRayl": 47.8, "Debye_temperature_from_the_elastic_constants_in_K": 504, "least_lattice_thermal_conductivity_at_300_K_by_Cahill's_model_in_W/(m_K)": 1.2, "lattice_thermal_conductivity_at_300_K_by_Slack's_formula_in_W/(m_K)": 7.1}, "structure": {"cell": {"a": 5.527, "b": 7.731, "c": 5.434}, "sites": [["Nd", "4c", 0.046, 0.25, 0.489], ["Ga", "4a", 0, 0, 0], ["O", "4c", 0.4815, 0.25, 0.5812], ["O", "8d", 0.2104, 0.5436, 0.7113]], "relaxed_in": "r²SCAN", "starting_structure": "a measured one from the Crystallography Open Database"}, "notes_on_the_results": {"notes": ["Sound, from the elastic constants by VASP's r²SCAN: in a polycrystal 6.38 km/s lengthwise and 3.45 in shear, from a bulk modulus of 186 GPa, a shear modulus of 89.1 GPa and a density of 7.49 g/cm³. Its acoustic impedance is 47.8 MRayl.", "The three waves' speeds in km/s are 5.81, 3.96 and 3.23 along a; 6.30, 3.96 and 3.73 along b; 6.54, 3.73 and 3.23 along c. Over all directions they range from 3.14 to 6.68.", "Debye temperature: 504 K, from a mean speed of 3.84 km/s, which is over the single crystal's directions and weights the slowest waves most.", "Cahill's model gives 1.20 W/(m K) at 300 K for the conductivity that its lattice would have as a glass, which is roughly the least that it could have.", "Slack's formula gives 7.1 W/(m K) at 300 K, for 20 atoms in the primitive cell and a Grüneisen parameter of 1.73, which is only guessed from Poisson's ratio, 0.29. No scattering of phonons was calculated."]}, "run_times": {"this_calculation": ["The learned potential PET-OMat, finite-difference Hessian to precondition DFT's relaxation, 7 runs (20 atoms): 8 to 9 s each on 4 vCPUs (Intel Xeon), summing to 60 s.", "VASP, r²SCAN relaxation in a fixed cell for the elastic constants, 7 runs (20 atoms, 90 k-points): from 5.0 min (2 steps) to 12 min (3 steps) on 16 vCPUs, summing to 60 min.", "Together these used 16 vCPU-hours."]}}